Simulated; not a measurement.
{"formula": "HgGa2O4", "space_group": "Fd-3m", "property": "spin–orbit splittings at the band edges", "method": {"name": "r²SCAN with spin–orbit coupling", "program": "dft", "known_error": "In our tests on 11 semiconductors with no atom heavier than tellurium, r²SCAN's split-off energies were typically 5% under the measured ones (in Carrier and Wei, arXiv:cond-mat/0403409), while its gaps are usually too narrow, and its spin splittings have had only one test against measurement (Sakano et al., arXiv:1205.3005)."}, "notes": ["The bands, and so the gap, were made self-consistent with spin–orbit coupling, with no atom moved.", "The crystal has an inversion, which with time reversal keeps every level twofold, so no band's spins are split.", "The remaining notes are on the crystal's structure and ground state.", "The gap in r²SCAN is typically 20 to 30% too narrow, by our tests."], "caution": "The crystal's structure or ground state is in some doubt; see the notes after the results.", "structure": {"origin_choice": 2, "cell": {"a": 8.693}, "sites": [["Hg", "8a", 0.125, 0.125, 0.125], ["Ga", "16d", 0.5, 0.5, 0.5], ["O", "32e", 0.2702, 0.2702, 0.2702]], "relaxed_in": "r²SCAN", "starting_structure": "a calculated one from the Materials Project"}, "values": {"r²SCAN_gap_without_the_coupling_eV": 1.16, "r²SCAN_gap_with_the_coupling_eV": 1.08, "valence_top_at": "Γ", "conduction_bottom_at": "Γ", "valence_spin_splitting_meV": 0, "valence_spin_splitting_coefficient_α_eV_Å": 0, "conduction_spin_splitting_meV": 0, "conduction_spin_splitting_coefficient_α_eV_Å": 0}, "ground_state": {"method": "r²SCAN", "program": "dft", "energy_above_hull_meV_per_atom": 48, "magnetic_order": "none"}, "notes_on_the_results": {"notes": ["Without the coupling, neither edge is a threefold level that lies clear of the other bands, so no split-off energy is given.", "The remaining notes are on the crystal's structure and ground state.", "Another structure of this formula, one from the Materials Project in space group Pnma, lies 16 meV per atom below the crystal."]}, "run_times": {"this_property": ["r²SCAN+SOC single point with band energies (14 atoms, 4×4×4 k-mesh, with a search for the band edges over many further k-points): 13 s on 16 vCPUs (Intel Xeon)."]}}